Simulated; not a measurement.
{"formula": "MgCdSn2As4", "space_group": "I-4", "property": "phonon spectrum", "method": {"name": "harmonic phonons by finite displacements in r²SCAN+rVV10", "program": "The DFT code for the forces and phonopy 4.13 for the interpolation, with our own scripts for the force constants and sums", "known_error": "In our tests of r²SCAN on insulators without moments, the highest optical frequency at Γ, without any longitudinal shift, was typically 1.3% from the measured one (91 crystals) and the entropy at 298 K 1.2% (62), with nine in ten within about 6 and 4%, but one soft polar mode was 30% too low."}, "notes": ["The force constants are from frozen waves at 4 distinct wavevectors, on a superlattice that is at least 12 Å across.", "The LO–TO splitting is from Born charges and ε∞ found by perturbation theory with r²SCAN.", "The optical frequencies at Γ are without the shift of the longitudinal modes.", "The sums over the modes are given whether or not the crystal survives to each temperature, and leave out anharmonicity and thermal expansion.", "An instability between the calculated wavevectors could be missed, as could a weak one to a uniform strain.", "The Debye temperature is that of a Debye spectrum with the same mean frequency, and can lie far from the usual one, which rests on the sound waves.", "The dispersion's lines are in the reciprocal axes of the conventional cell, and run from Γ up to the wave that doubles the primitive cell. A point with * is interpolated, which is least sure for the lowest branches, and can make a real mode imaginary. At ζ = 0 the longitudinal modes have their shift for that direction.", "Wavevectors q are in the reciprocal axes of the conventional cell.", "The values leave out spin–orbit coupling."], "caution": "The crystal's structure or ground state is in some doubt; see the notes after the results.", "values": {"has_imaginary_modes": false, "highest_frequency_cm-1": 299, "optical_frequencies_at_gamma_cm-1": [52, 52, 62, 83, 83, 91, 162, 162, 174, 177, 182, 194, 214, 214, 216, 226, 226, 230, 286, 286, 293], "highest_longitudinal_frequency_at_gamma_cm-1": 299, "frequencies_at_zone_boundary_cm-1": {"q = (1/2, 1/2, 0)": [39, 39, 46, 47, 48, 61, 73, 82, 127, 143, 157, 166, 182, 194, 200, 216, 219, 223, 223, 226, 229, 286, 287, 293], "q = (1/2, 0, 1/2)": [42, 53, 54, 58, 65, 68, 83, 95, 103, 130, 148, 157, 179, 188, 197, 213, 218, 224, 228, 231, 232, 280, 291, 293], "q = (0, 0, 1)": [43, 43, 49, 52, 52, 61, 61, 70, 97, 119, 171, 171, 194, 195, 198, 221, 221, 225, 225, 226, 231, 286, 286, 296]}, "dispersion_cm-1": {"(ζ, 0, 0)": {"ζ = 0": [0, 0, 0, 52, 52, 62, 83, 83, 91, 162, 164, 174, 177, 182, 194, 214, 216, 217, 226, 230, 232, 286, 293, 297], "ζ = 1/4*": [28, 34, 48, 53, 61, 64, 74, 83, 97, 152, 155, 170, 177, 186, 193, 214, 216, 220, 226, 231, 233, 284, 291, 296], "ζ = 1/2*": [44, 51, 54, 56, 64, 71, 80, 94, 105, 135, 141, 162, 175, 190, 197, 213, 218, 224, 229, 231, 232, 280, 290, 293], "ζ = 3/4*": [48, 50, 50, 56, 60, 63, 70, 79, 106, 123, 155, 168, 184, 194, 198, 217, 223, 225, 227, 229, 229, 286, 289, 291], "ζ = 1": [43, 43, 49, 52, 52, 61, 61, 70, 97, 119, 171, 171, 194, 195, 198, 221, 221, 225, 225, 226, 231, 286, 286, 296]}, "(ζ, ζ, 0)": {"ζ = 0": [0, 0, 0, 52, 52, 62, 83, 83, 91, 162, 164, 174, 177, 182, 194, 214, 216, 217, 226, 230, 232, 286, 293, 297], "ζ = 1/8*": [19, 23, 38, 52, 57, 63, 77, 82, 96, 157, 159, 174, 177, 184, 193, 213, 217, 218, 226, 229, 234, 286, 290, 297], "ζ = 1/4*": [34, 45, 51, 54, 62, 69, 70, 78, 101, 151, 155, 167, 177, 188, 194, 214, 218, 219, 226, 229, 234, 286, 287, 295], "ζ = 3/8*": [41, 46, 49, 50, 60, 61, 69, 81, 114, 149, 157, 162, 180, 192, 198, 215, 219, 221, 226, 229, 230, 286, 288, 292], "ζ = 1/2": [39, 39, 46, 47, 48, 61, 73, 82, 127, 143, 157, 166, 182, 194, 200, 216, 219, 223, 223, 226, 229, 286, 287, 293]}, "(0, 0, ζ)": {"ζ = 0": [0, 0, 0, 52, 52, 62, 83, 83, 91, 162, 162, 174, 180, 182, 194, 214, 214, 219, 226, 226, 236, 286, 286, 299], "ζ = 1/4*": [13, 13, 27, 53, 53, 61, 80, 80, 89, 164, 164, 167, 178, 184, 199, 215, 215, 220, 226, 226, 236, 286, 286, 299], "ζ = 1/2*": [26, 26, 52, 54, 54, 58, 72, 72, 83, 151, 167, 167, 182, 189, 203, 217, 217, 222, 226, 226, 234, 286, 286, 298], "ζ = 3/4*": [38, 38, 51, 52, 52, 65, 65, 71, 84, 133, 170, 170, 188, 194, 201, 220, 220, 225, 225, 225, 232, 286, 286, 297], "ζ = 1": [43, 43, 49, 52, 52, 61, 61, 70, 97, 119, 171, 171, 194, 195, 198, 221, 221, 225, 225, 226, 231, 286, 286, 296]}}, "density_of_states": {"bin_width_cm-1": 20, "percent_of_modes": [0, 3, 16, 11, 5, 2, 2, 8, 4, 10, 8, 17, 0, 0, 12]}, "mean_frequency_cm-1": 159, "mean_frequency_by_element_cm-1": {"Mg": 244, "Cd": 99, "Sn": 134, "As": 165}, "debye_temperature_of_the_mean_frequency_K": 305, "widest_gap_cm-1": 44, "branch_groups": [{"branches": 15, "range_cm-1": [0, 203], "kinetic_energy_percent": {"As": 50, "Sn": 26, "Cd": 20}}, {"branches": 6, "range_cm-1": [213, 236], "kinetic_energy_percent": {"As": 62, "Sn": 36}}, {"branches": 3, "range_cm-1": [280, 299], "kinetic_energy_percent": {"Mg": 75, "As": 25}}], "zero_point_energy_meV_per_atom": 29.5, "vibrational_free_energy_meV_per_atom": {"50 K": 28, "100 K": 23, "200 K": 1, "298 K": -32, "600 K": -177, "1000 K": -429}, "vibrational_entropy_J_per_K_mol_atoms": {"50 K": 5.8, "100 K": 14.4, "200 K": 27.8, "298 K": 36.9, "600 K": 53.8, "1000 K": 66.4}, "isochoric_heat_capacity_J_per_K_mol_atoms": {"50 K": 8.7, "100 K": 16.2, "200 K": 21.9, "298 K": 23.5, "600 K": 24.6, "1000 K": 24.8}, "isochoric_specific_heat_at_298_K_J_per_g_K": 0.279, "mean_on_site_force_constant_N_per_m": {"Mg": 95, "Cd": 88, "Sn": 166, "As": 143}, "rms_displacement_along_one_axis_at_298_K_Å": {"Mg": 0.125, "Cd": 0.133, "Sn": 0.106, "As": 0.109}, "rms_displacement_along_one_axis_at_0_K_Å": {"Mg": 0.061, "Cd": 0.047, "Sn": 0.04, "As": 0.044}, "rms_displacement_by_axis_at_298_K_Å": {"Mg": {"c": 0.128, "perpendicular to c": 0.124}, "Cd": {"c": 0.137, "perpendicular to c": 0.131}, "Sn": {"c": 0.103, "perpendicular to c": 0.108}, "As": {"c": 0.111, "perpendicular to c": 0.108}}}, "structure": {"cell": {"a": 6.094, "c": 11.909}, "sites": [["Mg", "2a", 0, 0, 0], ["Cd", "2c", 0, 0.5, 0.25], ["Sn", "2b", 0, 0, 0.5], ["Sn", "2d", 0, 0.5, 0.75], ["As", "8g", 0.2469, 0.2521, 0.8765]], "relaxed_in": "r²SCAN+rVV10", "starting_structure": "a calculated one from the Open Quantum Materials Database"}, "ground_state": {"method": "r²SCAN+rVV10", "program": "dft", "energy_above_hull_meV_per_atom": 0, "magnetic_order": "none"}, "notes_on_the_results": {"notes": ["The zone's boundary is listed only where a wave doubles the cell. The softest mode there has 42% of its kinetic energy on Cd, 35% on As and 23% on Sn, and moves the atoms mostly perpendicular to c. Cd moves furthest.", "The remaining notes are on the crystal's structure and ground state.", "At its size, the gap in r²SCAN+rVV10 is typically 20 to 40% too narrow, by our tests, and can be under half the real one."]}, "run_times": {"this_property": ["r²SCAN+rVV10 single point (8 atoms, 256 k-points): 30 s on 4 vCPUs (AMD EPYC).", "r²SCAN+rVV10 single point, 58 runs: from 15 s (8 atoms, 256 k-points) to 50 s (16 atoms, 128 k-points) on 16 vCPUs (AMD EPYC), summing to 30 min.", "r²SCAN DFPT permittivity and Born charges with their ground state (8 atoms, 200 k-points, further k-points of its own for the field's response): 1.8 min on 16 vCPUs (AMD EPYC).", "phonopy, phonon spectrum and thermal properties from given force constants (8 atoms): 4 s on 4 vCPUs (AMD EPYC).", "phonopy, phonon density of states from given force constants (8 atoms): 3 s on 4 vCPUs (AMD EPYC).", "phonopy, phonon dispersion from given force constants (8 atoms): 2 s on 4 vCPUs (AMD EPYC).", "Together these used 8.4 vCPU-hours."]}}